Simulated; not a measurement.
{"formula": "HfWFe4", "space_group": "F-43m", "property": "magnetic ground state among collinear orders", "method": {"name": "r²SCAN", "program": "dft", "known_error": "On metals of V to Ni other than oxides and halides in our tests, it told rightly whether a magnet has a net moment or is an antiferromagnet in 82 of 96, made strong magnets' net moments 14% too large on average, and gave moments to 13 of 22 that have no magnetic order. Its competing phases and elements may have used any of our builds. Put on one zero, their energies agreed within 0.13 meV per atom in nine of ten, but about one magnetic run in fifty ended in another state."}, "notes": ["The moments are spins alone, and a site's is that within a sphere whose radius is about 0.4 of its atom's shortest bond.", "The values with spin–orbit coupling rest on a further run, with no atom moved and the spins started along c. All the others leave it out.", "The polarisation is averaged over about 0.1 eV.", "Moments that are too large can reverse the polarisation's sign, as they do in iron.", "r²SCAN puts the magnetic metals Cr, Fe and Co too low in energy beside many of their compounds, so one that has been made can seem unstable, most of all where that element is among its competing phases.", "In our tests r²SCAN made most magnetic metals' net moments too large, a few by over half. A weak moment can be several times too large, and even a large one may not be real."], "caution": "Some of these results are doubtful; see the notes after them.", "values": {"magnetic_order": "ferromagnetic", "kind_of_order_is_decided_in_this_method": true, "net_moment_μB_per_formula_unit": 9.12, "magnetisation_T": 1.3, "site_moments_μB": {"Hf": -0.24, "W": 0.04, "Fe": 2.5}, "spin_polarisation_at_fermi_level_percent": 44, "with_spin_orbit": {"sizes_of_spin_moments_μB": {"Hf": 0.24, "Fe": 2.5}, "net_spin_moment_μB_per_formula_unit": 9.17}, "without_it_on_the_same_k_points": {"sizes_of_spin_moments_μB": {"Hf": 0.23, "Fe": 2.51}, "net_spin_moment_μB_per_formula_unit": 9.22}, "list_of_orders": [{"order": "parallel spins", "energy_meV_per_magnetic_atom": 0}, {"order": "spins opposed in half of the Fe–Fe pairs at 2.42 Å and none at 2.45 Å", "energy_meV_per_magnetic_atom": 27}, {"order": "spins opposed in none of the Fe–Fe pairs at 2.42 Å and half at 2.45 Å", "energy_meV_per_magnetic_atom": 81}, {"order": "spins opposed in 2/3 of the Fe–Fe pairs at 2.42 Å and none at 2.45 Å", "energy_meV_per_magnetic_atom": 95}]}, "structure": {"cell": {"a": 6.894}, "sites": [["Hf", "4a", 0, 0, 0], ["W", "4c", 0.25, 0.25, 0.25], ["Fe", "16e", 0.6244, 0.6244, 0.6244]], "relaxed_in": "r²SCAN", "starting_structure": "a calculated one from the Alexandria database"}, "ground_state": {"method": "r²SCAN", "program": "dft", "energy_above_hull_meV_per_atom": 138}, "notes_on_the_results": {"notes": ["By their coarse meshes of k-points, the list's energies can be several meV off.", "This is the lowest state found from eight collinear starts. The list's distances and energies, per Fe, are from rougher runs with fewer k-points, on the structure relaxed from parallel spins. With the two compared states relaxed and with the full k-points, the best other state lies 24 meV per Fe higher. The list leaves out further states, from +154 up."]}}